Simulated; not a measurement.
{"step": "Si2H6* → SiH3SiH2* + H*", "covered_by": "acac*, 4 in the cell, or 2.6 a nm²", "abbreviations": {"acac": "acetylacetonate, C5H7O2"}, "face": "CoSi(100)", "about": "Part of a network of reactions for the thermal atomic layer deposition of CoSi on itself. The slab was cut from the crystal at rev-vdW-DF2's lattice (a = 4.419 Å), and is 7.5 Å thick, with its lowest 50% of atoms held and Co and Si outermost. In rev-vdW-DF2 it had the lowest surface energy, by only 1 to 3%, of 29 endings of 6 low-index faces that aren't polar, each in its smallest cell, at chemical potentials midway between those of the film's equilibria with its two neighbouring solids. In rev-vdW-DF2's tests of this slab with Cl, CO and an adatom, a finer k-mesh than the energies' moved an energy of adsorption by up to 0.008 eV (0.5%), a wider cell (where the site was the same) by 0.005 eV (0.3%), and more held layers by 0.01 eV (0.7%), where the percentages are of those energies' mean size. The clean slab has no moment in rev-vdW-DF2, but r²SCAN+rVV10 has a magnetic state that is 20 meV an atom lower, which isn't used.", "method": "Plane-wave PAW DFT in our DFT code. rev-vdW-DF2 made the structures and vibrations, from starts that learned potentials proposed, and r²SCAN+rVV10, optB88-vdW and RPBE are single points on those structures. optB88-vdW is close kin to rev-vdW-DF2, so their agreement shows little. RPBE has no dispersion, so it binds large fragments too weakly, to the slab and to each other. A star marks what is adsorbed. Energies are electronic, with no zero-point energy unless they say so. PET-MAD ran with D3 dispersion. The slab is Co64Si64, with its lowest 64 atoms held, in a cell of 1.56 nm² by 25 Å, with a dipole correction. Its k-mesh is 2×2 shifted for structures and 2×2 shifted for energies, which are extrapolated from a Gaussian smearing of 0.2 eV. Each energy had a search for lower electronic states. rev-vdW-DF2's also tested for a magnet, and the other methods have spin only where it found one. In a bond or a structure the slab's atoms are marked (s) and the layer's (l), and z is from the slab's highest atom under the layer alone. Atoms count as bonded within 1.22 times the sum of their covalent radii plus 0.1 Å, and hollows of different stacking aren't told apart. Wavenumbers are with the slab held still, so by the reduced mass the stretch of a bond to one of its atoms is too low, by up to about half where that atom is much the lighter. The layer is held still too, so the stretch of a heavy atom's bond to one of its light atoms can be several times too low. The layer's copies are spectators, and whatever the equation names is added to them. Every structure has that same count, which stay whole on the slab but are arranged anew, and its energy is taken against the layer alone, as its own search arranged it, which needn't be the lowest way. What is added can squeeze the spectators into the rest of a small cell, which can cost more than on a wide face at this coverage. Only a metal atom that is added, bare or in a complex, may bond to spectators, and not if one of its ligands is their like. Any other bond to one counts as another species, and so as another step. Whether such a layer would form, or last at a process's temperature, isn't tested here. Each reactant and product is at its lowest found, in a cell of its own with the whole layer. But Si2H6* was sought by landing the free molecule, so a lower form may lie behind a barrier. A path may pass through such a form, and the values still count from the given one.", "the_layer_alone_in_rev-vdW-DF2": {"copies_by_their_bonds": {"C to 1 Co (×3); O to 1 Si (×2)": 1, "C to 1 Co (×2); O to 1 Si (×2)": 1, "C to 1 Co; C to 1 Co and 1 Si; O to 1 Si (×2)": 1, "O to 1 Co; O to 1 Si": 1}}, "search": "The learned potential PET-MAD began 18 scans and 40 guesses with the bonds half made, tried tops in 64 further arrangements of the spectators, and refined the lowest. DFT tried 3 of its lowest paths, and a lower one may exist. Moves between sites, of the spectators too, are taken to be faster than the step.", "known_errors": ["Against 15 barriers of small molecules on Ru, Rh, Ir and NiAl, derived from measurements (three are those of functionals that match molecular beams, one of them RPBE), the mean absolute error was 0.41 eV (46% of the mean size) in rev-vdW-DF2, 0.50 (55%) in r²SCAN+rVV10, 0.35 (39%) in optB88-vdW and 0.16 (18%) in RPBE. On average rev-vdW-DF2 put the 7 from the gas 0.56 eV (77%) too low, the 5 splittings on the surface 0.29 eV (31%) too low and the 3 recombinations 0.28 eV (22%) too high. In rev-vdW-DF2, 29 differences between them of over 0.2 eV (0.87 on average) were 58% off, and 86% had the right sign. So rev-vdW-DF2 missed our pass mark (0.2 eV and 25%, with differences under 50% off and 85% right in sign). RPBE met it. Trends between faces are barely tested. No measured case had a halogen, a precursor or a large ligand, or was on Mo or a silicide.", "That check is of clean faces. Among spectators only two values were checked, water's binding among O on Ru and CO's barrier to burning among O on Rh (with 0.44 of a layer, against the measured 0.5), and the mean absolute error was 0.18 eV (20% of the mean size) in rev-vdW-DF2, 0.33 (37%) in r²SCAN+rVV10, 0.18 (21%) in optB88-vdW and 0.27 (30%) in RPBE. These are too few for a pass.", "A lower arrangement may exist. A fragment that is no step's reactant has seldom had such a start.", "Of 161 random states and tops on covered faces, a search twice as long from another seed found one lower by over 0.1 eV for 29 (18%), by 1.12 eV at most, and only a higher one for 25. It found one for 1 of the 2 that had none.", "In 14 random cases with no spin in the narrower cells, VASP's r²SCAN+rVV10 gave the saddles' heights over their two ends within 0.008 eV of this program's on average (1.0% of their mean size), and 0.04 eV at worst."], "outcome": "The top is a saddle that was converged on DFT's forces, with a negative curvature along its mode. DFT relaxations from its two sides gave the structures before and after it. Those could stop at 0.05 eV/Å, so either may be a shelf and no true minimum.", "top_above_the_reactants_eV": {"covered": {"rev-vdW-DF2": 0.24, "r²SCAN+rVV10": 0.07, "optB88-vdW": 0.27, "RPBE": 0.1, "range": "0.20 eV, 118% of their mean size (0.20 eV without RPBE)"}, "clean": {"rev-vdW-DF2": 0.2, "r²SCAN+rVV10": 0.21, "optB88-vdW": 0.23, "RPBE": 0.24}}, "top_above_the_free_molecule_eV": {"covered": {"rev-vdW-DF2": -0.36, "r²SCAN+rVV10": -0.63, "optB88-vdW": -0.35, "RPBE": 0.33, "range": "0.96 eV, 230% of their mean size (0.28 eV without RPBE)", "signs": "differ, but only by RPBE's"}, "clean": {"rev-vdW-DF2": -2.06, "r²SCAN+rVV10": -2.46, "optB88-vdW": -1.82, "RPBE": -1.09}}, "top_above_the_products_eV": {"covered": {"rev-vdW-DF2": 0.66, "r²SCAN+rVV10": 0.68, "optB88-vdW": 0.52, "RPBE": 0.5, "range": "0.18 eV, 31% of their mean size (0.16 eV without RPBE)"}, "clean": {"rev-vdW-DF2": 0.71, "r²SCAN+rVV10": 0.75, "optB88-vdW": 0.62, "RPBE": 0.65}}, "reaction_energy_eV": {"covered": {"rev-vdW-DF2": -0.42, "r²SCAN+rVV10": -0.61, "optB88-vdW": -0.25, "RPBE": -0.4, "range": "0.36 eV, 86% of their mean size (0.36 eV without RPBE)", "signs": "agree"}, "clean": {"rev-vdW-DF2": -0.5, "r²SCAN+rVV10": -0.54, "optB88-vdW": -0.39, "RPBE": -0.41}}, "rise_of_the_top_from_the_clean_face_eV": {"rev-vdW-DF2": 1.69, "r²SCAN+rVV10": 1.83, "optB88-vdW": 1.47, "RPBE": 1.42, "range": "0.41 eV, 26% of their mean size (0.36 eV without RPBE)", "signs": "agree"}, "entrance": "PET-MAD pressed the molecule through the layer onto the slab and lifted it off in several ways, and DFT relaxed only the highest point of the lowest one or two, with the height of its centre held and springs that keep its bonds from stretching far, which can raise it. A point whose layer then moved by over 0.8 Å is passed over, so the easiest way in may be lower. It lay 6.4 Å from the slab, and at -0.10 eV against the free molecule in rev-vdW-DF2. So no clear barrier over the gas was seen, but the potential may hide one further in. The layer moved by up to 0.6 Å in that relaxation, so a point further in may lie higher.", "rates": {"about": "By transition-state theory, at kT/h over the highest in free energy of the top and the two sides, with no tunnelling, diffusion or count of equivalent paths. Where two fragments meet, a constant is per site, and is to be multiplied by both coverages. The adsorbate's atoms vibrate harmonically on a rigid slab, with imaginary modes and those under 50 cm⁻¹ raised to that, which understates the entropy of what is loosely bound. They leave out the layer's own vibrations and the entropy of its arrangements.", "°C": [200, 300, 400], "forward": {"rev-vdW-DF2_zero_point_change_to_the_top_eV": -0.02, "rev-vdW-DF2_prefactor_over_the_top_at_300_°C_per_s": "8.0e+12", "log10_rate_constant_per_s": {"rev-vdW-DF2": [10.5, 11.0, 11.3], "r²SCAN+rVV10": [12.3, 12.4, 12.5], "optB88-vdW": [10.2, 10.7, 11.1], "RPBE": [11.9, 12.1, 12.3], "range": [2.1, 1.7, 1.4], "range_without_RPBE": [2.1, 1.7, 1.4]}}, "backward": {"rev-vdW-DF2_zero_point_change_to_the_top_eV": -0.02, "rev-vdW-DF2_prefactor_over_the_top_at_300_°C_per_s": "1.2e+13", "log10_rate_constant_per_s": {"rev-vdW-DF2": [6.2, 7.5, 8.3], "r²SCAN+rVV10": [6.0, 7.3, 8.2], "optB88-vdW": [7.7, 8.7, 9.4], "RPBE": [7.9, 8.8, 9.5], "range": [1.9, 1.5, 1.3], "range_without_RPBE": [1.7, 1.4, 1.2]}}, "from_the_gas": {"about": "Of an ideal gas that is trapped at every collision, and then either leaves or takes this step, on 15 sites a nm². It assumes a free way to where the path begins, which may be a ready hole in the layer, so the real chance may be orders of magnitude lower.", "collisions_per_site_and_s_at_10_Pa": [10000.0, 9300.0, 8600.0], "log10_chance_per_collision_if_the_way_in_is_free": {"rev-vdW-DF2": [-1.2, -1.8, -2.2], "r²SCAN+rVV10": [0.0, -0.1, -0.4], "optB88-vdW": [-1.3, -1.9, -2.3], "RPBE": [-8.5, -7.9, -7.4], "range": [8.5, 7.8, 7.0], "range_without_RPBE": [1.3, 1.8, 1.9]}}}, "in_rev-vdW-DF2": {"apart": {"Si2H6*": "Si to 1 Co and 1 Si; H to 1 Si; H to 1 Co (×2); Si to 1 Co", "H*": "H to 2 Co", "SiH3SiH2*": "Si to 2 Co and 2 Si; H to 1 Co (×2); Si to 1 Co and 1 Si"}, "along_the_path": {"before": {"eV_against_the_top_on_the_structures_mesh": -0.21, "parting_Si5–H8_Å": 1.81, "bonded": "Si to 1 Co and 1 Si (×2); H to 1 Co (×2)"}, "top": {"eV_against_the_top_on_the_structures_mesh": 0.0, "parting_Si5–H8_Å": 2.62, "bonded": "Si to 1 Co and 1 Si (×2); H to 1 Co; H to 1 Co and 1 Si"}, "after": {"eV_against_the_top_on_the_structures_mesh": -0.12, "parting_Si5–H8_Å": 3.05, "bonded": "Si to 1 Co and 1 Si (×2); H to 1 Co; H to 2 Co"}}, "at_the_top": {"bonds_to_the_slab_Å": {"Si1–Co(s)": [2.32], "Si1–Si(s)": [2.48], "H2–Co(s)": [1.52], "Si5–Co(s)": [2.27], "Si5–Si(s)": [2.54], "H8–Co(s)": [1.55], "H8–Si(s)": [1.89]}, "own_bonds_Å": {"Si1–H2": 1.78, "Si1–H3": 1.5, "Si1–H4": 1.5, "Si1–Si5": 2.53, "Si5–H6": 1.51, "Si5–H7": 1.5}, "bader_charge_e": -0.32, "bader_charges_e": {"Si1": 1.53, "H2": -0.36, "H3": -0.65, "H4": -0.64, "Si5": 1.33, "H6": -0.64, "H7": -0.65, "H8": -0.24}, "work_function_eV": {"the_layer_alone": 3.63, "with_it": 3.26}, "wavenumbers_cm-1": "457i 131 180 184 242 300 323 412 456 472 562 578 595 650 716 888 938 945 1689 1814 2033 2089 2108 2120", "to_the_nearest_spectators_Å": ["Si5–H(l) 2.78", "H8–O(l) 2.83", "Si5–H(l) 3.09"], "structure_Å": "Si1 0.00 0.00 1.94; H2 -0.81 1.47 1.34; H3 -0.92 -0.19 3.11; H4 1.20 0.72 2.46; Si5 1.18 -2.24 1.88; H6 1.91 -2.05 3.19; H7 0.14 -3.28 2.20; H8 3.46 -2.84 0.75; Si(s) 0.15 -1.23 -0.21; Co(s) -0.77 0.89 -0.06; Co(s) 2.28 -2.29 -0.10; Si(s) 3.20 -4.41 -0.27; H(l) 3.88 -1.68 2.21; O(l) 5.20 -4.82 1.79; H(l) 1.54 -5.12 2.92"}}, "notes": ["Some of the clean face's values are from a cell of another width.", "In RPBE the reactant lies above the free molecule at this structure, so barriers and rates from that state mean little there."], "doubts": ["Some of these results are doubtful; see the notes after them."], "notes_on_the_results": {"doubts": ["Si2H6*, with the layer, moves an atom of the slab by about 0.89 Å, so it doesn't simply lie on the face as that was cut.", "On PET-MAD 20 of 56 starts of Si2H6* broke up, so it may split where it reaches the slab, as most of those starts put it in a ready hole in the layer. Its state is only the lowest that stayed whole.", "In rev-vdW-DF2 1 of 3 starts of Si2H6* on the clean face didn't stay as they were. The lowest of those became SiH3SiH2* + H*, 0.05 eV above the given state, which may be short-lived.", "On PET-MAD 16 of 40 starts of Si2H6* on the clean face broke up, so it may split as it lands. Its state is only the lowest that stayed whole."]}, "run_times": ["a search for a fragment's layers with the learned potential PET-MAD (268 atoms): 9,609 s on 16 vCPUs (AMD EPYC).", "anneals by molecular dynamics, and relaxations with a learned potential, and not DFT (184 atoms): 136 s on one shared H100.", "relaxations with a learned potential, and not DFT (184 atoms): 2 s on one shared H100.", "rev-vdW-DF2 relaxation of a slab in our DFT code, 4 runs (184 atoms): 421 to 984 s each on 16 vCPUs (AMD EPYC).", "rev-vdW-DF2 single point on a slab in our DFT code, with a search for lower electronic states, 4 runs (184 to 192 atoms): 63 to 2,833 s each on 16 vCPUs (AMD EPYC).", "a search for a fragment's poses with the learned potential PET-MAD (136 atoms): 817 s on 16 vCPUs (AMD EPYC).", "a search for a step's saddles with the learned potential PET-MAD, 2 runs (136 to 192 atoms): 1,113 to 6,256 s each on 16 vCPUs (Intel Xeon).", "a search for a fragment's poses among spectators with the learned potential PET-MAD (192 atoms): 5,891 s on 16 vCPUs (Intel Xeon).", "rev-vdW-DF2 search for a saddle and its ends in our DFT code, with the learned potential PET-MAD choosing the steps (192 atoms): 4,746 s on 16 vCPUs (Intel Xeon).", "r²SCAN+rVV10 single point on a slab in our DFT code, with a search for lower electronic states, 2 runs (184 to 192 atoms): 225 to 1,048 s each on 16 vCPUs (AMD EPYC, Intel Xeon).", "optB88-vdW single point on a slab in our DFT code, with a search for lower electronic states, 2 runs (184 to 192 atoms): 54 to 78 s each on 16 vCPUs (AMD EPYC).", "RPBE single point on a slab in our DFT code, with a search for lower electronic states, 2 runs (184 to 192 atoms): 103 to 146 s each on 16 vCPUs (Intel Xeon).", "rev-vdW-DF2 force constants of an adsorbate by finite differences in our DFT code, 2 runs (192 atoms): 637 to 731 s each on 16 vCPUs (AMD EPYC)."]}